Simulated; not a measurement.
{"formula": "Na2LiI2Br", "space_group": "Cmc2_1", "property": "band gap", "method": {"name": "HSE06, without phonons or spin–orbit coupling, but for the values that name the coupling", "program": "dft"}, "notes": ["The change that spin–orbit coupling makes to the gap is from HSE06 made self-consistent with it."], "caution": "The crystal's structure or ground state is in some doubt; see the notes after the results.", "values": {"band_gap_eV": 5.05, "gap_type": "direct", "valence_top_at": "Γ", "conduction_bottom_at": "Γ", "least_direct_gap_eV": 5.05, "band_gap_with_spin_orbit_eV": 4.71, "least_direct_gap_with_spin_orbit_eV": 4.71}, "structure": {"cell": {"a": 17.701, "b": 6.382, "c": 6.367}, "sites": [["Na", "8b", 0.1615, 0.2487, 0], ["Li", "4a", 0, 0.3358, 0.4136], ["I", "8b", 0.158, 0.2476, 0.502], ["Br", "4a", 0, 0.2801, 0.0187]], "relaxed_in": "r²SCAN+rVV10", "starting_structure": "a calculated one from the Alexandria database"}, "ground_state": {"method": "r²SCAN+rVV10", "program": "dft", "energy_above_hull_meV_per_atom": 32, "band_gap_eV": 4.67, "band_gap_with_spin_orbit_eV": 4.37, "magnetic_order": "none"}, "notes_on_the_results": {"notes": ["The remaining notes are on the crystal's structure and ground state.", "The crystal's relaxation moved far from the starting structure."], "on_the_method": {"known_error": "In our tests on ten ionic halides to which it gave 4 to 6 eV, HSE06 was 1.1 to 2.6 eV narrower than the measured band gap."}}, "run_times": {"this_property": ["HSE06 single point with band energies (12 atoms, 3×3×3 k-mesh, bands at 5 k-points): 68 s on 16 vCPUs (Intel Xeon).", "HSE06 single point (12 atoms, 15 k-points): 12 s on 16 vCPUs (Intel Xeon).", "HSE06+SOC single point (12 atoms, 15 k-points): 79 s on 16 vCPUs (Intel Xeon).", "Together these used 42 vCPU-minutes."]}}